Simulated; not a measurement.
{"material": "MoSeTe on PtSe₂", "family": "stacked monolayers of transition-metal dichalcogenides", "design": {"first": "PtSe2", "second": "MoSeTe"}, "what": "The band offsets of one monolayer on another. The barrier for an electron is the second sheet's conduction edge less the first's, and for a hole the first's valence edge less the second's. Where a sheet's two faces are of different elements, the one named last faces the other sheet. A polar sheet's free structure may be given either way up. No sheet's stability was tested. Structures are Cartesian, in Å.", "method": "Each free sheet is relaxed in r²SCAN+rVV10 within its structure type, after a rough relaxation in PBEsol. Its band edges against the vacuum are HSE06's, with r²SCAN's shift by spin–orbit coupling. A slightly strained common cell, relaxed in r²SCAN+rVV10, adds the dipole that joining makes. It stands for a twisted or incommensurate stack, on which the spacing and binding depend. The sheets' mixing of states and screening of each other are left out, as are excitons, and an alloy is one ordered cell. All is in VASP, without spin polarisation.", "check_against_measurements": {"summary": "Five measured barriers for electrons, all between dichalcogenides of Mo, W or Pt, were missed by 0.07 eV on average, and the difference between two that share a sheet by 0.13 eV, against 0.29 for predicting no change. Three are differences of excitons' energies that neglect their binding, so are probably too small (Baranowski 2017, Catanzaro 2023, Zhao 2024), one is converted from a valence offset (Li 2021, with Goryca 2019's gaps), and the only one from tunnelling spectra was missed by 0.26 eV (Zhang 2025). No polar sheet, no sheet of Zr, Hf or Pd, and no gap or binding energy was checked.", "properties": {"barrier for electrons": {"bar": "missed, with only five measured junctions and four independent changes, where it asks for six of each (their error in a change was 0.13 eV, against 0.29 for predicting none)", "least_change_taken_as_resolved": "0.3 eV"}}, "failed": {"barrier for holes": "an error in a change of 1.12 eV, against a bar of 0.35 and 1.07 for predicting no change, mostly through three doubtful measurements among nine"}}, "first": {"name": "PtSe2", "formula": "PtSe2", "structure_type": "octahedra, like CdI₂", "edges_against_the_facing_vacuum_eV": {"r2SCAN": {"valence": -5.928, "conduction": -4.34}, "HSE06": {"valence": -6.099, "conduction": -4.167}, "HSE06_with_spin_orbit_shift": {"valence": -5.895, "conduction": -4.154}}, "edges_in_this_cell's_zone": ["Γ", "0.49 Å⁻¹ from Γ"], "gap_eV": 1.741, "least_direct_gap_eV": 2.075, "vacuum_rise_from_far_to_facing_side_eV": 0.0, "before_relaxing": {"symbols": ["Se", "Pt", "Se"], "cell": [[3.6608, 0.0, 0.0], [-1.8304, 3.170346, 0.0], [0.0, 0.0, 16.888908]], "positions": [[-0.0, 2.113564, 7.0], [0.0, 0.0, 8.444454], [1.8304, 1.056782, 9.888908]]}, "relaxed": {"symbols": ["Se", "Pt", "Se"], "cell": [[3.688999, 0.0, 0.0], [-1.844499, 3.194767, 0.0], [0.0, 0.0, 16.65252]], "positions": [[-0.0, 2.129845, 7.0], [-0.0, 0.0, 8.32626], [1.844499, 1.064922, 9.65252]]}}, "second": {"name": "MoSeTe", "formula": "MoTeSe", "structure_type": "trigonal prisms, like MoS₂", "edges_against_the_facing_vacuum_eV": {"r2SCAN": {"valence": -4.926, "conduction": -3.547}, "HSE06": {"valence": -5.104, "conduction": -3.388}, "HSE06_with_spin_orbit_shift": {"valence": -4.988, "conduction": -3.395}}, "edges_in_this_cell's_zone": ["K", "K"], "gap_eV": 1.592, "least_direct_gap_eV": 1.592, "vacuum_rise_from_far_to_facing_side_eV": -0.82, "before_relaxing": {"symbols": ["Se", "Mo", "Te"], "cell": [[3.3536, 0.0, 0.0], [-1.6768, 2.904303, 0.0], [0.0, 0.0, 17.613473]], "positions": [[-0.0, 1.936202, 7.0], [0.0, 0.0, 8.674731], [-0.0, 1.936202, 10.613473]]}, "relaxed": {"symbols": ["Se", "Mo", "Te"], "cell": [[3.423682, 0.0, 0.0], [-1.711841, 2.964995, 0.0], [0.0, 0.0, 17.458476]], "positions": [[-0.0, 1.976664, 7.0], [-0.0, 0.0, 8.606471], [-0.0, 1.976664, 10.458476]]}}, "alignment": "type II, with electrons in PtSe₂ and holes in MoSeTe, 1.04 eV apart", "barriers_from_first_into_second_eV": {"electron": 0.551, "hole": -0.7}, "stack": {"principal_strains": [[0.0057, 0.0057], [-0.0056, -0.0056]], "spacing_A": 3.681, "rigid_binding_meV_per_A2": 16.22, "rise_of_second_sheet_by_the_dipole_eV": -0.208, "before_relaxing": {"symbols": ["Se", "Pt", "Se", "Se", "Pt", "Se", "Se", "Pt", "Se", "Se", "Pt", "Se", "Se", "Pt", "Se", "Se", "Pt", "Se", "Se", "Pt", "Se", "Se", "Pt", "Se", "Se", "Pt", "Se", "Se", "Pt", "Se", "Se", "Pt", "Se", "Se", "Pt", "Se", "Se", "Pt", "Se", "Se", "Pt", "Se", "Se", "Pt", "Se", "Se", "Pt", "Se", "Se", "Mo", "Te", "Se", "Mo", "Te", "Se", "Mo", "Te", "Se", "Mo", "Te", "Se", "Mo", "Te", "Se", "Mo", "Te", "Se", "Mo", "Te", "Se", "Mo", "Te", "Se", "Mo", "Te", "Se", "Mo", "Te", "Se", "Mo", "Te", "Se", "Mo", "Te", "Se", "Mo", "Te", "Se", "Mo", "Te", "Se", "Mo", "Te", "Se", "Mo", "Te", "Se", "Mo", "Te", "Se", "Mo", "Te", "Se", "Mo", "Te"], "cell": [[14.839976, 0.0, 0.0], [-7.419988, 12.851796, 0.0], [0.0, 0.0, 23.539996]], "positions": [[-0.0, 2.141966, 7.0], [0.0, 0.0, 8.32626], [1.854996, 1.070983, 9.65252], [-1.854997, 5.354915, 7.0], [-1.854997, 3.212949, 8.32626], [-1e-06, 4.283932, 9.65252], [-3.709994, 8.567864, 7.0], [-3.709994, 6.425898, 8.32626], [-1.854998, 7.496881, 9.65252], [-5.564991, 11.780813, 7.0], [-5.564991, 9.638847, 8.32626], [-3.709995, 10.70983, 9.65252], [3.709994, 2.141966, 7.0], [3.709994, 0.0, 8.32626], [5.56499, 1.070983, 9.65252], [1.854997, 5.354915, 7.0], [1.854997, 3.212949, 8.32626], [3.709993, 4.283932, 9.65252], [-0.0, 8.567864, 7.0], [-0.0, 6.425898, 8.32626], [1.854996, 7.496881, 9.65252], [-1.854998, 11.780813, 7.0], [-1.854997, 9.638847, 8.32626], [-1e-06, 10.70983, 9.65252], [7.419987, 2.141966, 7.0], [7.419988, 0.0, 8.32626], [9.274984, 1.070983, 9.65252], [5.56499, 5.354915, 7.0], [5.564991, 3.212949, 8.32626], [7.419987, 4.283932, 9.65252], [3.709993, 8.567864, 7.0], [3.709994, 6.425898, 8.32626], [5.56499, 7.496881, 9.65252], [1.854996, 11.780813, 7.0], [1.854997, 9.638847, 8.32626], [3.709993, 10.70983, 9.65252], [11.129981, 2.141966, 7.0], [11.129982, 0.0, 8.32626], [12.984978, 1.070983, 9.65252], [9.274984, 5.354915, 7.0], [9.274985, 3.212949, 8.32626], [11.129981, 4.283932, 9.65252], [7.419987, 8.567864, 7.0], [7.419988, 6.425898, 8.32626], [9.274984, 7.496881, 9.65252], [5.56499, 11.780813, 7.0], [5.564991, 9.638847, 8.32626], [7.419987, 10.70983, 9.65252], [11.244719, 0.62094, 16.539996], [12.416296, 2.199231, 14.933525], [11.244719, 0.62094, 13.08152], [8.901564, 6.032222, 16.539996], [10.073142, 7.610513, 14.933525], [8.901564, 6.032222, 13.08152], [8.511039, 2.650171, 16.539996], [9.682616, 4.228462, 14.933525], [8.511039, 2.650171, 13.08152], [0.700525, 12.119915, 16.539996], [9.292091, 0.84641, 14.933525], [0.700525, 12.119915, 13.08152], [6.167885, 8.061453, 16.539996], [7.339462, 9.639744, 14.933525], [6.167885, 8.061453, 13.08152], [5.777359, 4.679402, 16.539996], [6.948936, 6.257693, 14.933525], [5.777359, 4.679402, 13.08152], [5.386833, 1.29735, 16.539996], [6.558411, 2.875641, 14.933525], [5.386833, 1.29735, 13.08152], [3.434205, 10.090684, 16.539996], [4.605782, 11.668975, 14.933525], [3.434205, 10.090684, 13.08152], [3.043679, 6.708632, 16.539996], [4.215257, 8.286924, 14.933525], [3.043679, 6.708632, 13.08152], [2.653154, 3.326581, 16.539996], [3.824731, 4.904872, 14.933525], [2.653154, 3.326581, 13.08152], [-5.15736, 12.796325, 16.539996], [3.434205, 1.522821, 14.933525], [-5.15736, 12.796325, 13.08152], [0.309999, 8.737863, 16.539996], [1.481577, 10.316155, 14.933525], [0.309999, 8.737863, 13.08152], [-0.080526, 5.355812, 16.539996], [1.091051, 6.934103, 14.933525], [-0.080526, 5.355812, 13.08152], [-0.471052, 1.97376, 16.539996], [0.700526, 3.552052, 14.933525], [-0.471052, 1.97376, 13.08152], [6.55841, 11.443505, 16.539996], [0.31, 0.17, 14.933525], [6.55841, 11.443505, 13.08152], [-2.42368, 10.767094, 16.539996], [-1.252103, 12.345386, 14.933525], [-2.42368, 10.767094, 13.08152], [-2.814206, 7.385043, 16.539996], [-1.642629, 8.963334, 14.933525], [-2.814206, 7.385043, 13.08152], [11.635244, 4.002991, 16.539996], [-2.033154, 5.581282, 14.933525], [11.635244, 4.002991, 13.08152], [9.29209, 9.414274, 16.539996], [-4.376308, 10.992565, 14.933525], [9.29209, 9.414274, 13.08152]]}, "relaxed": {"symbols": ["Se", "Pt", "Se", "Se", "Pt", "Se", "Se", "Pt", "Se", "Se", "Pt", "Se", "Se", "Pt", "Se", "Se", "Pt", "Se", "Se", "Pt", "Se", "Se", "Pt", "Se", "Se", "Pt", "Se", "Se", "Pt", "Se", "Se", "Pt", "Se", "Se", "Pt", "Se", "Se", "Pt", "Se", "Se", "Pt", "Se", "Se", "Pt", "Se", "Se", "Pt", "Se", "Se", "Mo", "Te", "Se", "Mo", "Te", "Se", "Mo", "Te", "Se", "Mo", "Te", "Se", "Mo", "Te", "Se", "Mo", "Te", "Se", "Mo", "Te", "Se", "Mo", "Te", "Se", "Mo", "Te", "Se", "Mo", "Te", "Se", "Mo", "Te", "Se", "Mo", "Te", "Se", "Mo", "Te", "Se", "Mo", "Te", "Se", "Mo", "Te", "Se", "Mo", "Te", "Se", "Mo", "Te", "Se", "Mo", "Te", "Se", "Mo", "Te"], "cell": [[14.839976, 0.0, 0.0], [-7.419988, 12.851796, 0.0], [0.0, 0.0, 23.791207]], "positions": [[0.000109, 2.141627, 7.002515], [-0.000333, 0.000322, 8.322405], [1.854592, 1.075477, 9.635273], [-1.855225, 5.354747, 7.001779], [-1.854163, 3.212374, 8.320305], [0.001623, 4.28039, 9.634428], [-3.709231, 8.568011, 7.000561], [-3.710623, 6.4262, 8.319452], [-1.85092, 7.496873, 9.633215], [-5.565718, 11.781196, 7.001305], [-5.564946, 9.638772, 8.317704], [-3.715067, 10.708797, 9.636292], [3.71059, 2.141627, 7.001535], [3.709408, -0.000684, 8.319561], [5.56691, 1.068744, 9.627495], [1.854636, 5.354733, 7.0], [1.855016, 3.212636, 8.319245], [3.710317, 4.286629, 9.637219], [-0.000286, 8.567934, 7.002681], [7.2e-05, 6.426416, 8.319723], [1.854006, 7.496282, 9.636858], [-1.855009, 11.781171, 7.001904], [-1.854564, 9.639282, 8.321236], [-0.001092, 10.709682, 9.637413], [7.419095, 2.141699, 7.001387], [7.420958, -0.000337, 8.31919], [9.275916, 1.06974, 9.638654], [5.565417, 5.355467, 7.002081], [5.564909, 3.214179, 8.320447], [7.421651, 4.283147, 9.637778], [3.709964, 8.568309, 7.001681], [3.709945, 6.425584, 8.318589], [5.560308, 7.493622, 9.632017], [1.85552, 11.779986, 7.000978], [1.854169, 9.638242, 8.32134], [3.711889, 10.715378, 9.630556], [11.130038, 2.142908, 7.000685], [11.129893, 0.000637, 8.318405], [12.982698, 1.069961, 9.637432], [9.275081, 5.354718, 7.00227], [9.274151, 3.212565, 8.319642], [11.125912, 4.285605, 9.629597], [7.419592, 8.567205, 7.001237], [7.420546, 6.425395, 8.322002], [9.276441, 7.500543, 9.637332], [5.565213, 11.780795, 7.001962], [5.565335, 9.639099, 8.319615], [7.424571, 10.70569, 9.634889], [11.244611, 0.620695, 16.789919], [12.417531, 2.197583, 15.177766], [11.243144, 0.619941, 13.311839], [8.901166, 6.031746, 16.790258], [10.071304, 7.610417, 15.177245], [8.901847, 6.030311, 13.313707], [8.51106, 2.650753, 16.790251], [9.682587, 4.228237, 15.177354], [8.511713, 2.649989, 13.31248], [0.700832, 12.120141, 16.790607], [9.292094, 0.846931, 15.176553], [0.701913, 12.122872, 13.313449], [6.16771, 8.060989, 16.790678], [7.340033, 9.641546, 15.177855], [6.17151, 8.065536, 13.320395], [5.777502, 4.679514, 16.790157], [6.949029, 6.257183, 15.176594], [5.77523, 4.679998, 13.31296], [5.386879, 1.297795, 16.791207], [6.558934, 2.877098, 15.177905], [5.385318, 1.29947, 13.325388], [3.433882, 10.090059, 16.79112], [4.604796, 11.668755, 15.178017], [3.432657, 10.086588, 13.322023], [3.044348, 6.708037, 16.790285], [4.215828, 8.285795, 15.178767], [3.046473, 6.706232, 13.313604], [2.653281, 3.327125, 16.79043], [3.824815, 4.903878, 15.176643], [2.650627, 3.325438, 13.313722], [-5.157661, 12.796041, 16.790674], [3.432703, 1.522489, 15.178744], [-5.155255, 12.791793, 13.316346], [0.309672, 8.737994, 16.790578], [1.480169, 10.316014, 15.177211], [0.309477, 8.736985, 13.312342], [-0.080403, 5.3556, 16.790543], [1.091901, 6.935291, 15.176979], [-0.080227, 5.360605, 13.317111], [-0.470638, 1.973961, 16.790603], [0.699886, 3.552496, 15.177014], [-0.46924, 1.975638, 13.313031], [6.558228, 11.443654, 16.7909], [0.310112, 0.170486, 15.176707], [6.554709, 11.44581, 13.317128], [-2.423349, 10.766872, 16.790671], [-1.251297, 12.345311, 15.178491], [-2.420846, 10.767474, 13.315495], [-2.814616, 7.384971, 16.790744], [-1.642382, 8.962867, 15.176813], [-2.819821, 7.384418, 13.318624], [11.635281, 4.002844, 16.790784], [-2.033057, 5.581948, 15.179208], [11.639054, 4.000709, 13.323047], [9.291944, 9.414465, 16.790622], [-4.375255, 10.991658, 15.177115], [9.292303, 9.415284, 13.310891]]}}, "run_times": ["r²SCAN+rVV10 relaxation of a free sheet in VASP, on 9×9 k-points, 2 runs (3 atoms): 258 to 276 s each on 16 vCPUs (Intel Xeon).", "r²SCAN and HSE06 bands of a free sheet in VASP, on 12×12 k-points (3 atoms): 101 s on 16 vCPUs (AMD EPYC).", "r²SCAN bands of a free sheet with spin–orbit coupling in VASP, on 24×24 k-points (3 atoms): 111 s on 16 vCPUs (AMD EPYC).", "r²SCAN and HSE06 bands of a free sheet in VASP, on 18×18 k-points (3 atoms): 312 s on 16 vCPUs (Intel Xeon).", "r²SCAN bands of a free sheet with spin–orbit coupling in VASP, on 36×36 k-points (3 atoms): 416 s on 16 vCPUs (Intel Xeon).", "r²SCAN+rVV10 search for the stack's spacing in VASP, on 2×2 k-points (105 atoms): 3,578 s on 60 vCPUs (AMD EPYC).", "r²SCAN+rVV10 relaxation of the stack in VASP, on 2×2 k-points (105 atoms): 4,191 s on 60 vCPUs (AMD EPYC).", "r²SCAN+rVV10 energy and dipole of the stack in VASP, on 2×2 k-points (105 atoms): 2,199 s on 60 vCPUs (AMD EPYC).", "r²SCAN+rVV10 energy and dipole of the stack's lower sheet in VASP, on 2×2 k-points (48 atoms): 1,383 s on 60 vCPUs (AMD EPYC).", "r²SCAN+rVV10 energy and dipole of the stack's upper sheet in VASP, on 2×2 k-points (57 atoms): 628 s on 60 vCPUs (Intel Xeon)."]}